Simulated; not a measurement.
{"subject": "Diffusion of P along the Σ13 (320)[001] symmetric tilt boundary of Cu (fcc)", "series": ["Solutes and the host's own atoms diffusing along the Σ13 (320)[001] symmetric tilt boundary of Cu (fcc), in which the moving element changes", "Diffusion of P along grain boundaries of Cu (fcc), in which the boundary changes", "Diffusion of P along the Σ13 (320)[001] symmetric tilt boundary of metals, in which the host changes"], "method": "Plane-wave PAW r²SCAN, at a cutoff of 450 eV, with no spin–orbit coupling, zero-point energy, tunnelling or entropy. The periodic cell has 150 sites and one defect, 8.4 Å from its images. Its size is fixed, as are the atoms at its second boundary, 12.6 Å away. The perfect crystal's cell has 108 sites, and meshes that are about as dense. A learned potential proposed the defect's forms and the hops between them, some of several atoms at once, within about 4.5 Å of the boundary. An optimiser of ours then relaxed on r²SCAN's forces the forms that might be lowest, and the forms and saddles of the lowest routes, aiming at 0.03 eV/Å, on 6 k-points and with a Gaussian smearing of 0.25 eV. Those runs had no spin. It passed by those of the host's hops that the potential, corrected by the case's DFT results, put about 0.3 eV or more under their route's top. For some lesser hop it found only a path that stays under the route's top, and no saddle. Hops in which atoms pass from site to site in a ring round the cell were left out. Each relaxed hop was traced from end to end, in steps that move no atom by more than about 1 Å, so a short one may have no points but its ends and its top. No frequencies were calculated. Each energy is a single point on 35 k-points, with a search for lower electronic states, extrapolated from a smearing of 0.15 eV. There the program solves a few k-points and interpolates to the rest, and the search's trials take a coarser mesh. The other methods are such single points on r²SCAN's deciding structures, on 35 k-points, scaled to their own volume of Cu: PBEsol (360 eV, lengths × 0.9964) and RPBE (360 eV, lengths × 1.0269). Lengths, charges and moments are r²SCAN's. A route is a chain of hops that carries P on without end, at least partly along the named direction, and its migration barrier is its highest point over that defect's lowest form. A guest and its vacancy or extra atom travel together, within about half the cell's width, so routes on which they part are left out. Each activation energy counts from the lowest state in its own cell, so where the boundary binds the mover it can have a higher one than the crystal and still carry more. An activation energy adds the cost of forming that defect from the lowest state of P in the same cell, with the host's atoms taken from or given to the perfect crystal.", "known_errors": "In random cases without a gap, a second search, twice as hard and on another potential, changed the easiest direction's value by 0.03 eV on average (2% of the mean value), and by over 0.1 eV in 4 of 32, and the other direction's by 0.02 eV on average (1% of the mean value), and by over 0.1 eV in 3 of 32. In tests, mostly of metals' grain boundaries, a new search in a cell of about twice the area changed the easiest direction's value by 0.15 eV on average (8% of the mean value), and by over 0.1 eV in 7 of 12, and the other direction's by 0.13 eV on average (6% of the mean value), and by over 0.1 eV in 3 of 11. One ordered boundary or interface at 0 K isn't a real one, which is more disordered and has many routes.", "lab_check": "This sort missed its lab check, of activation energies in metals. Differences between guests in one metal were off by 0.41 eV, or 148% of their measured size. Differences between metals' self-diffusion were off by 0.50 eV, or 54% of their measured size. Most guests' measurements are of the triple product, which includes segregation, and were compared with the route's top over the guest in the perfect crystal. The median of three of our higher-energy boundaries stood for a polycrystal. Each was taken in its easiest direction, though a real polycrystal needs the harder ones too.", "clean_boundary": {"method": "r²SCAN", "crystal": "fcc", "sigma": 13, "disorientation_deg": 22.62, "energy_J_m2": 0.842, "excess_volume_A": 0.23, "work_of_separation_J_m2": 3.01, "roomiest_hole_radius_A": 1.97, "roomiest_hole_radius_in_the_bulk_A": 1.79, "repeat_in_coincidence_cells": 1, "found_by": "A search of 3,648 trials on interatomic potentials, ranked by the learned PET-MAD, varied the grains' slide, the boundary's number of atoms and its repeat, at the crystal's composition. r²SCAN relaxed the lowest candidates, and this is the lowest of those that ended soundly, or the simplest that ties with it. Another form lies within 3% of its energy."}, "doubts": ["Some of these results are doubtful; see the notes after them."], "in_the_perfect_crystal": [{"defect": "P on a site", "searched": {"PET-MAD": {"starts": 5, "forms": 1}, "r²SCAN": {"forms": 1}}, "forms": [{"form": "A", "P": {"neighbours_A": {"Cu": [2.53, 2.53, 2.53, 2.53, 2.53, 2.53, 2.53, 2.53, 2.53, 2.53, 2.53, 2.53]}, "next_atom_beyond_those_A": 3.6, "Voronoi_volume_A3": 11.4, "from_the_nearest_Cu_site_A": 0.0, "Bader_charge_e": -0.57}, "over_the_lowest_form_eV": {"r²SCAN": 0.0}}], "lowest_form_over_the_lowest_state_of_P_here_eV": {"r²SCAN": 0.0, "PBEsol": 0.0, "RPBE": 0.0}}, {"defect": "P in place of Cu, with one Cu vacancy", "searched": {"PET-MAD": {"starts": 20, "forms": 5, "paths": 9}, "r²SCAN": {"forms": 1, "paths": 2}}, "forms": [{"form": "A", "P": {"neighbours_A": {"Cu": [2.48, 2.48, 2.48, 2.48, 2.5, 2.53, 2.53, 2.53, 2.53, 2.53, 2.54]}, "next_atom_beyond_those_A": 3.59, "Voronoi_volume_A3": 12.0, "from_the_nearest_Cu_site_A": 0.01, "Bader_charge_e": -0.57}, "emptiest_Cu_site_before_it_was_emptied": {"neighbours_A": {"Cu": [2.53, 2.53, 2.53, 2.53, 2.53, 2.53, 2.53, 2.53, 2.53, 2.53, 2.53, 2.53]}, "next_atom_beyond_those_A": 3.58, "Voronoi_volume_A3": 11.4}, "nearest_atom_to_that_site_now_A": 2.47, "P_to_that_A": 2.52, "over_the_lowest_form_eV": {"r²SCAN": 0.0}}], "lowest_form_over_the_lowest_state_of_P_here_eV": {"r²SCAN": 0.89, "PBEsol": 1.01, "RPBE": 0.78}, "main_hops": [{"hop": 1, "between_forms": ["A", "A"], "atoms_that_move_A": [["P", 2.52]], "P_at_the_top": {"neighbours_A": {"Cu": [2.25, 2.25, 2.26, 2.26]}, "next_atom_beyond_those_A": 2.73, "Voronoi_volume_A3": 14.1, "Bader_charge_e": -0.41}, "top_over_its_two_ends_eV": {"r²SCAN": [0.6, 0.6]}, "top_over_the_lowest_form_eV": {"r²SCAN": 0.6}}, {"hop": 2, "between_forms": ["A", "A"], "atoms_that_move_A": [["Cu", 2.42]], "Cu_at_the_top": {"neighbours_A": {"P": [2.25], "Cu": [2.34, 2.36, 2.37, 2.68, 2.68, 2.79, 2.79]}, "next_atom_beyond_those_A": 3.22, "Voronoi_volume_A3": 14.4, "Bader_charge_e": 0.15}, "top_over_its_two_ends_eV": {"r²SCAN": [0.62, 0.62]}, "top_over_the_lowest_form_eV": {"r²SCAN": 0.62}}], "lowest_route_in_any_direction": {"hops_in_a_repeat": 4, "repeat_A": 2.53, "highest_hop": 2, "migration_barrier_eV": {"r²SCAN": 0.62, "PBEsol": 0.63, "RPBE": 0.51}}}, {"defect": "P as an interstitial, or on a site beside an interstitial Cu atom", "searched": {"PET-MAD": {"starts": 59, "forms": 5, "paths": 168}, "r²SCAN": {"forms": 1, "paths": 1, "further_tops_looked_at": 1}}, "forms": [{"form": "A", "P": {"neighbours_A": {"Cu": [2.06, 2.15, 2.15, 2.15, 2.16, 2.39]}, "next_atom_beyond_those_A": 2.72, "Voronoi_volume_A3": 9.7, "from_the_nearest_Cu_site_A": 1.21, "Bader_charge_e": -0.44}, "host_atoms_well_off_their_sites": 1, "over_the_lowest_form_eV": {"r²SCAN": 0.0}}], "lowest_form_over_the_lowest_state_of_P_here_eV": {"r²SCAN": 2.29, "PBEsol": 2.41, "RPBE": 1.87}, "main_hops": [{"hop": 1, "between_forms": ["A", "A"], "atoms_that_move_A": [["P", 1.71], ["Cu", 1.21]], "P_at_the_top": {"neighbours_A": {"Cu": [2.02, 2.02, 2.27, 2.27, 2.28, 2.28]}, "next_atom_beyond_those_A": 2.79, "Voronoi_volume_A3": 9.8, "Bader_charge_e": -0.4}, "top_over_its_two_ends_eV": {"r²SCAN": [0.63, 0.63]}, "top_over_the_lowest_form_eV": {"r²SCAN": 0.63}}], "lowest_route_in_any_direction": {"hops_in_a_repeat": 2, "repeat_A": 2.53, "highest_hop": 1, "migration_barrier_eV": {"r²SCAN": 0.63, "PBEsol": 0.64, "RPBE": 0.55}}}], "at_the_boundary": [{"defect": "P on a site", "searched": {"PET-MAD": {"starts": 26, "forms": 10}, "r²SCAN": {"forms": 1}}, "forms": [{"form": "A", "P": {"height_A": 1.22, "neighbours_A": {"Cu": [2.23, 2.3, 2.34, 2.34, 2.36, 2.38, 2.39, 2.41, 2.41]}, "next_atom_beyond_those_A": 3.15, "Voronoi_volume_A3": 10.4, "from_the_nearest_Cu_site_A": 0.29, "Bader_charge_e": -0.58}, "over_the_lowest_form_eV": {"r²SCAN": 0.0}}], "lowest_form_over_the_lowest_state_of_P_here_eV": {"r²SCAN": 0.0, "PBEsol": 0.0, "RPBE": 0.0}}, {"defect": "P in place of Cu, with one Cu vacancy", "searched": {"PET-MAD": {"starts": 207, "forms": 155, "paths": 215}, "r²SCAN": {"forms": 15, "paths": 11, "further_tops_looked_at": 3}}, "forms": [{"form": "A", "P": {"height_A": 1.26, "neighbours_A": {"Cu": [2.23, 2.25, 2.31, 2.34, 2.35, 2.37, 2.37, 2.37, 2.43]}, "next_atom_beyond_those_A": 3.14, "Voronoi_volume_A3": 10.1, "from_the_nearest_Cu_site_A": 0.38, "Bader_charge_e": -0.6}, "emptiest_Cu_site_before_it_was_emptied": {"height_A": 1.13, "neighbours_A": {"Cu": [2.27, 2.36, 2.41, 2.41, 2.45, 2.45, 2.51, 2.51, 2.53, 2.68]}, "next_atom_beyond_those_A": 3.32, "Voronoi_volume_A3": 11.3}, "nearest_atom_to_that_site_now_A": 1.82, "P_to_that_A": 3.53, "over_the_lowest_form_eV": {"r²SCAN": 0.0}}, {"form": "B", "P": {"height_A": 2.47, "neighbours_A": {"Cu": [2.32, 2.33, 2.35, 2.36, 2.41, 2.44, 2.45, 2.47, 2.58, 2.84]}, "next_atom_beyond_those_A": 3.15, "Voronoi_volume_A3": 11.3, "from_the_nearest_Cu_site_A": 0.39, "Bader_charge_e": -0.56}, "emptiest_Cu_site_before_it_was_emptied": {"height_A": 1.13, "neighbours_A": {"Cu": [2.27, 2.36, 2.41, 2.41, 2.45, 2.45, 2.51, 2.51, 2.53, 2.68]}, "next_atom_beyond_those_A": 3.32, "Voronoi_volume_A3": 11.3}, "nearest_atom_to_that_site_now_A": 1.85, "P_to_that_A": 2.6, "over_the_lowest_form_eV": {"r²SCAN": 0.5}}, {"form": "C", "P": {"height_A": 1.5, "neighbours_A": {"Cu": [2.31, 2.31, 2.33, 2.36, 2.36, 2.49, 2.49, 2.72]}, "next_atom_beyond_those_A": 3.12, "Voronoi_volume_A3": 12.0, "from_the_nearest_Cu_site_A": 0.42, "Bader_charge_e": -0.52}, "emptiest_Cu_site_before_it_was_emptied": {"height_A": 1.13, "neighbours_A": {"Cu": [2.27, 2.36, 2.41, 2.41, 2.45, 2.45, 2.51, 2.51, 2.53, 2.68]}, "next_atom_beyond_those_A": 3.32, "Voronoi_volume_A3": 11.3}, "nearest_atom_to_that_site_now_A": 1.79, "P_to_that_A": 4.62, "over_the_lowest_form_eV": {"r²SCAN": 0.5}}, {"form": "D", "P": {"height_A": 1.41, "neighbours_A": {"Cu": [2.24, 2.28, 2.31, 2.32, 2.4, 2.4, 2.44, 2.58, 2.72, 2.83]}, "next_atom_beyond_those_A": 3.37, "Voronoi_volume_A3": 11.3, "from_the_nearest_Cu_site_A": 0.7, "Bader_charge_e": -0.57}, "emptiest_Cu_site_before_it_was_emptied": {"height_A": 2.45, "neighbours_A": {"Cu": [2.45, 2.45, 2.46, 2.46, 2.47, 2.49, 2.51, 2.55, 2.55, 2.62, 2.62, 2.62]}, "next_atom_beyond_those_A": 3.44, "Voronoi_volume_A3": 11.3}, "nearest_atom_to_that_site_now_A": 1.72, "P_to_that_A": 1.87, "host_atoms_well_off_their_sites": 1, "over_the_lowest_form_eV": {"r²SCAN": 0.53}}, {"form": "E", "P": {"height_A": 1.24, "neighbours_A": {"Cu": [2.39, 2.39, 2.42, 2.48, 2.48, 2.51, 2.52, 2.52, 2.6, 2.71, 2.85, 2.86]}, "next_atom_beyond_those_A": 3.61, "Voronoi_volume_A3": 11.6, "from_the_nearest_Cu_site_A": 0.14, "Bader_charge_e": -0.58}, "emptiest_Cu_site_before_it_was_emptied": {"height_A": 1.13, "neighbours_A": {"Cu": [2.27, 2.36, 2.41, 2.41, 2.45, 2.45, 2.51, 2.51, 2.53, 2.68]}, "next_atom_beyond_those_A": 3.32, "Voronoi_volume_A3": 11.3}, "nearest_atom_to_that_site_now_A": 1.75, "P_to_that_A": 3.37, "over_the_lowest_form_eV": {"r²SCAN": 0.63}}, {"form": "F", "P": {"height_A": 1.29, "neighbours_A": {"Cu": [2.42, 2.44, 2.45, 2.46, 2.48, 2.51, 2.52, 2.53, 2.55, 2.59, 2.71, 2.85]}, "next_atom_beyond_those_A": 3.48, "Voronoi_volume_A3": 11.4, "from_the_nearest_Cu_site_A": 0.14, "Bader_charge_e": -0.57}, "emptiest_Cu_site_before_it_was_emptied": {"height_A": 1.13, "neighbours_A": {"Cu": [2.27, 2.36, 2.41, 2.41, 2.45, 2.45, 2.51, 2.51, 2.53, 2.68]}, "next_atom_beyond_those_A": 3.32, "Voronoi_volume_A3": 11.3}, "nearest_atom_to_that_site_now_A": 1.73, "P_to_that_A": 5.0, "over_the_lowest_form_eV": {"r²SCAN": 0.77}}, {"form": "G", "P": {"height_A": 2.63, "neighbours_A": {"Cu": [2.26, 2.26, 2.28, 2.28, 2.34, 2.4, 2.55, 2.56, 2.68, 2.69]}, "next_atom_beyond_those_A": 3.03, "Voronoi_volume_A3": 10.9, "from_the_nearest_Cu_site_A": 0.67, "Bader_charge_e": -0.55}, "emptiest_Cu_site_before_it_was_emptied": {"height_A": 0.0, "neighbours_A": {"Cu": [2.47, 2.47, 2.49, 2.49, 2.49, 2.49, 2.51, 2.51, 2.51, 2.51, 2.67]}, "next_atom_beyond_those_A": 3.33, "Voronoi_volume_A3": 11.8}, "nearest_atom_to_that_site_now_A": 1.83, "P_to_that_A": 2.65, "host_atoms_well_off_their_sites": 4, "over_the_lowest_form_eV": {"r²SCAN": 0.82}}, {"form": "H", "P": {"height_A": 2.45, "neighbours_A": {"Cu": [2.14, 2.19, 2.24, 2.3, 2.33, 2.36, 2.42, 2.43]}, "next_atom_beyond_those_A": 3.01, "Voronoi_volume_A3": 10.5, "from_the_nearest_Cu_site_A": 0.84, "Bader_charge_e": -0.53}, "emptiest_Cu_site_before_it_was_emptied": {"height_A": 1.13, "neighbours_A": {"Cu": [2.27, 2.36, 2.41, 2.41, 2.45, 2.45, 2.51, 2.51, 2.53, 2.68]}, "next_atom_beyond_those_A": 3.32, "Voronoi_volume_A3": 11.3}, "nearest_atom_to_that_site_now_A": 1.97, "P_to_that_A": 2.45, "host_atoms_well_off_their_sites": 1, "over_the_lowest_form_eV": {"r²SCAN": 0.85}}], "main_hops": [{"hop": 1, "between_forms": ["D", "B"], "atoms_that_move_A": [["P", 1.97]], "P_at_the_top": {"height_A": 1.95, "neighbours_A": {"Cu": [2.22, 2.26, 2.3, 2.32, 2.34, 2.39]}, "next_atom_beyond_those_A": 2.83, "Voronoi_volume_A3": 12.2, "Bader_charge_e": -0.47}, "top_over_its_two_ends_eV": {"r²SCAN": [0.27, 0.3]}, "top_over_the_lowest_form_eV": {"r²SCAN": 0.8}}, {"hop": 2, "between_forms": ["G", "B"], "atoms_that_move_A": [["Cu", 1.66]], "Cu_at_the_top": {"height_A": 0.68, "neighbours_A": {"Cu": [2.28, 2.37, 2.41, 2.45, 2.53, 2.68, 2.7], "P": [2.28]}, "next_atom_beyond_those_A": 2.89, "Voronoi_volume_A3": 12.7, "Bader_charge_e": 0.08}, "top_over_its_two_ends_eV": {"r²SCAN": [0.07, 0.4]}, "top_over_the_lowest_form_eV": {"r²SCAN": 0.9}}, {"hop": 3, "between_forms": ["H", "C"], "atoms_that_move_A": [["Cu", 2.17], ["P", 1.24]], "P_at_the_top": {"height_A": 2.38, "neighbours_A": {"Cu": [2.1, 2.17, 2.2, 2.38, 2.39, 2.43, 2.46, 2.5]}, "next_atom_beyond_those_A": 2.77, "Voronoi_volume_A3": 10.3, "Bader_charge_e": -0.53}, "top_over_its_two_ends_eV": {"r²SCAN": [0.26, 0.61]}, "top_over_the_lowest_form_eV": {"r²SCAN": 1.11}}, {"hop": 4, "between_forms": ["one that isn't listed", "H"], "atoms_that_move_A": [["Cu", 2.65], ["Cu", 2.52], ["P", 0.87]], "P_at_the_top": {"height_A": 2.28, "neighbours_A": {"Cu": [2.17, 2.23, 2.25, 2.27, 2.31, 2.39, 2.4, 2.5]}, "next_atom_beyond_those_A": 3.23, "Voronoi_volume_A3": 11.4, "Bader_charge_e": -0.53}, "top_over_the_lowest_form_eV": {"r²SCAN": 1.26}}, {"hop": 5, "between_forms": ["F", "E"], "atoms_that_move_A": [["Cu", 2.54], ["Cu", 2.48], ["Cu", 1.96]], "Cu_at_the_top": {"height_A": 1.29, "neighbours_A": {"Cu": [2.36, 2.38, 2.38, 2.39, 2.44, 2.48, 2.51, 2.54, 2.61]}, "next_atom_beyond_those_A": 3.1, "Voronoi_volume_A3": 12.0, "Bader_charge_e": -0.01}, "top_over_its_two_ends_eV": {"r²SCAN": [0.52, 0.66]}, "top_over_the_lowest_form_eV": {"r²SCAN": 1.29}}], "lowest_route_along_[001]": {"hops_in_a_repeat": 10, "repeat_A": {"[001]": 3.58, "[2-30]": 0.0}, "highest_hop": 2, "migration_barrier_eV": {"r²SCAN": 0.9, "PBEsol": 0.92, "RPBE": 0.8}}, "lowest_route_along_[2-30]": {"hops_in_a_repeat": 12, "repeat_A": {"[001]": 1.79, "[2-30]": 6.45}, "highest_hop": 5, "migration_barrier_eV": {"r²SCAN": 1.29, "PBEsol": 1.37, "RPBE": 1.17}}}, {"defect": "P as an interstitial, or on a site beside an interstitial Cu atom", "searched": {"PET-MAD": {"starts": 148, "forms": 57, "paths": 1336}, "r²SCAN": {"forms": 13, "paths": 13, "further_tops_looked_at": 10}}, "forms": [{"form": "A", "P": {"height_A": 1.25, "neighbours_A": {"Cu": [2.25, 2.31, 2.31, 2.32, 2.34, 2.37, 2.37, 2.38, 2.38]}, "next_atom_beyond_those_A": 3.11, "Voronoi_volume_A3": 10.1, "from_the_nearest_Cu_site_A": 0.5, "Bader_charge_e": -0.61}, "Cu_atom_farthest_off_a_site": {"height_A": 0.05, "neighbours_A": {"Cu": [2.25, 2.26, 2.4, 2.4, 2.49, 2.49, 2.5, 2.5, 2.56, 2.56, 2.82]}, "next_atom_beyond_those_A": 3.42, "Voronoi_volume_A3": 10.8, "from_the_nearest_Cu_site_A": 1.69}, "P_to_that_A": 4.75, "host_atoms_well_off_their_sites": 1, "over_the_lowest_form_eV": {"r²SCAN": 0.0}}, {"form": "B", "P": {"height_A": 0.0, "neighbours_A": {"Cu": [2.19, 2.19, 2.32, 2.32, 2.32, 2.32, 2.36, 2.42, 2.42]}, "next_atom_beyond_those_A": 3.15, "Voronoi_volume_A3": 9.9, "from_the_nearest_Cu_site_A": 1.87, "Bader_charge_e": -0.56}, "over_the_lowest_form_eV": {"r²SCAN": 0.06}}, {"form": "C", "P": {"height_A": 1.2, "neighbours_A": {"Cu": [2.29, 2.35, 2.38, 2.38, 2.4, 2.45, 2.47, 2.48, 2.53, 2.59]}, "next_atom_beyond_those_A": 2.99, "Voronoi_volume_A3": 11.0, "from_the_nearest_Cu_site_A": 0.15, "Bader_charge_e": -0.56}, "Cu_atom_farthest_off_a_site": {"height_A": 0.04, "neighbours_A": {"Cu": [2.23, 2.25, 2.4, 2.4, 2.44, 2.48, 2.48, 2.57, 2.8, 2.88], "P": [2.48]}, "next_atom_beyond_those_A": 3.34, "Voronoi_volume_A3": 10.9, "from_the_nearest_Cu_site_A": 1.72}, "P_to_that_A": 2.48, "host_atoms_well_off_their_sites": 1, "over_the_lowest_form_eV": {"r²SCAN": 0.49}}, {"form": "D", "P": {"height_A": 0.0, "neighbours_A": {"Cu": [2.47, 2.47, 2.48, 2.48, 2.48, 2.5, 2.51, 2.52, 2.53, 2.57, 2.58]}, "next_atom_beyond_those_A": 3.5, "Voronoi_volume_A3": 11.8, "from_the_nearest_Cu_site_A": 0.15, "Bader_charge_e": -0.57}, "Cu_atom_farthest_off_a_site": {"height_A": 0.0, "neighbours_A": {"Cu": [2.24, 2.24, 2.39, 2.4, 2.47, 2.48, 2.48, 2.48, 2.56, 2.75, 2.77]}, "next_atom_beyond_those_A": 3.4, "Voronoi_volume_A3": 10.8, "from_the_nearest_Cu_site_A": 1.75}, "P_to_that_A": 4.12, "host_atoms_well_off_their_sites": 1, "over_the_lowest_form_eV": {"r²SCAN": 0.68}}, {"form": "E", "P": {"height_A": 0.08, "neighbours_A": {"Cu": [2.17, 2.24, 2.24, 2.29, 2.29, 2.34, 2.38, 2.49]}, "next_atom_beyond_those_A": 2.85, "Voronoi_volume_A3": 10.8, "from_the_nearest_Cu_site_A": 1.88, "Bader_charge_e": -0.55}, "host_atoms_well_off_their_sites": 1, "over_the_lowest_form_eV": {"r²SCAN": 0.83}}, {"form": "F", "P": {"height_A": 0.07, "neighbours_A": {"Cu": [2.19, 2.23, 2.26, 2.29, 2.3, 2.32, 2.35, 2.39, 2.43]}, "next_atom_beyond_those_A": 3.1, "Voronoi_volume_A3": 9.7, "from_the_nearest_Cu_site_A": 1.9, "Bader_charge_e": -0.61}, "host_atoms_well_off_their_sites": 1, "over_the_lowest_form_eV": {"r²SCAN": 0.92}}], "main_hops": [{"hop": 1, "between_forms": ["C", "C"], "atoms_that_move_A": [["Cu", 2.03], ["Cu", 2.03]], "Cu_at_the_top": {"height_A": 0.02, "neighbours_A": {"Cu": [2.25, 2.31, 2.31, 2.38, 2.39, 2.54, 2.55], "P": [2.62]}, "next_atom_beyond_those_A": 2.88, "Voronoi_volume_A3": 11.9, "Bader_charge_e": 0.0}, "top_over_its_two_ends_eV": {"r²SCAN": [0.55, 0.55]}, "top_over_the_lowest_form_eV": {"r²SCAN": 1.04}}, {"hop": 2, "between_forms": ["E", "C"], "atoms_that_move_A": [["P", 2.23]], "P_at_the_top": {"height_A": 0.52, "neighbours_A": {"Cu": [2.18, 2.21, 2.3, 2.35, 2.36, 2.39, 2.57, 2.74]}, "next_atom_beyond_those_A": 2.99, "Voronoi_volume_A3": 11.7, "Bader_charge_e": -0.47}, "top_over_its_two_ends_eV": {"r²SCAN": [0.21, 0.56]}, "top_over_the_lowest_form_eV": {"r²SCAN": 1.05}}, {"hop": 3, "between_forms": ["D", "F"], "atoms_that_move_A": [["Cu", 2.52], ["P", 2.08]], "P_at_the_top": {"height_A": 0.03, "neighbours_A": {"Cu": [2.24, 2.26, 2.26, 2.28, 2.29, 2.3, 2.37, 2.48, 2.53, 2.88]}, "next_atom_beyond_those_A": 3.74, "Voronoi_volume_A3": 10.2, "Bader_charge_e": -0.6}, "top_over_its_two_ends_eV": {"r²SCAN": [0.85, 0.6]}, "top_over_the_lowest_form_eV": {"r²SCAN": 1.53}}], "lowest_route_along_[001]": {"hops_in_a_repeat": 5, "repeat_A": {"[001]": 3.58, "[2-30]": 0.0}, "highest_hop": 2, "migration_barrier_eV": {"r²SCAN": 1.05, "PBEsol": 1.09, "RPBE": 0.95}}, "lowest_route_along_[2-30]": {"hops_in_a_repeat": 7, "repeat_A": {"[001]": 1.79, "[2-30]": 6.45}, "highest_hop": 3, "migration_barrier_eV": {"r²SCAN": 1.53, "PBEsol": 1.65, "RPBE": 1.32}}}], "result": {"in the perfect crystal": {"carried_in_r²SCAN_by": "P in place of Cu, with one Cu vacancy", "activation_energy_eV": {"r²SCAN": 1.5, "PBEsol": 1.64, "RPBE": 1.29}}, "along [001]": {"carried_in_r²SCAN_by": "P in place of Cu, with one Cu vacancy", "activation_energy_eV": {"r²SCAN": 1.04, "PBEsol": 1.05, "RPBE": 0.89}}, "along [2-30]": {"carried_in_r²SCAN_by": "P in place of Cu, with one Cu vacancy", "activation_energy_eV": {"r²SCAN": 1.43, "PBEsol": 1.49, "RPBE": 1.26}}, "segregation_energy_eV_negative_if_bound": {"r²SCAN": -0.8, "PBEsol": -0.77, "RPBE": -0.73}, "easiest_top_over_the_lowest_state_in_the_perfect_crystal_eV": {"r²SCAN": 0.24, "PBEsol": 0.28, "RPBE": 0.16}, "easiest_direction_less_the_perfect_crystal_eV": {"r²SCAN": -0.47, "PBEsol": -0.59, "RPBE": -0.4}, "agreement": "The methods agree on the sign. In r²SCAN, PBEsol and RPBE the activation energy is lower along the boundary. They span 0.19 eV, or 32% of the largest.", "with_the_segregation_energy_counted": {"about": "That difference plus the segregation energy is the change in the activation energy of the flux of P, while it's dilute and in equilibrium with the perfect crystal. A strongly bound one soon fills its sites, and then gains less.", "easiest_direction_less_the_perfect_crystal_eV": {"r²SCAN": -1.26, "PBEsol": -1.36, "RPBE": -1.13}, "agreement": "The methods agree on the sign. In r²SCAN, PBEsol and RPBE that flux has a lower activation energy along the boundary. They span 0.23 eV, or 17% of the largest."}, "log10_rates": {"about": "The common logarithm of (kT/h) exp(−E/kT), per second, with that activation energy as E. The prefactor is assumed, and entropies and correlation are left out, so it may be off by a few powers of ten.", "at_100_C": {"easiest direction": {"r²SCAN": -1.2, "PBEsol": -1.3, "RPBE": 0.9, "spread": 2.2}, "perfect crystal": {"r²SCAN": -7.4, "PBEsol": -9.3, "RPBE": -4.5, "spread": 4.8}}, "at_400_C": {"easiest direction": {"r²SCAN": 5.4, "PBEsol": 5.3, "RPBE": 6.5, "spread": 1.2}, "perfect crystal": {"r²SCAN": 1.9, "PBEsol": 0.9, "RPBE": 3.5, "spread": 2.6}}}}, "structures": {"of": "P in place of Cu, with one Cu vacancy, at the boundary, relaxed in r²SCAN", "cell_A": [[5.3635, 6.4461, 0.0], [-5.3635, 6.4461, 0.0], [0.0, 0.0, 25.2424]], "boundary_at_z_A": 12.62, "symbols": "Cu Cu Cu Cu Cu Cu Cu Cu Cu Cu Cu Cu Cu Cu Cu Cu Cu Cu Cu Cu Cu Cu Cu Cu Cu Cu Cu Cu Cu Cu Cu Cu Cu Cu Cu Cu Cu Cu Cu Cu Cu Cu Cu Cu Cu Cu Cu Cu Cu Cu Cu Cu Cu Cu Cu Cu Cu Cu Cu Cu Cu Cu Cu Cu Cu Cu Cu Cu Cu Cu Cu Cu Cu Cu Cu Cu Cu Cu Cu Cu Cu Cu Cu Cu Cu Cu Cu Cu Cu Cu Cu Cu Cu Cu Cu Cu Cu Cu Cu Cu Cu Cu Cu Cu Cu Cu Cu Cu Cu Cu Cu Cu Cu Cu Cu Cu Cu Cu Cu Cu Cu Cu Cu Cu Cu Cu Cu Cu Cu Cu Cu Cu Cu Cu Cu Cu Cu Cu Cu Cu Cu Cu Cu Cu Cu Cu Cu Cu P", "lowest_form_A": [[-0.0, 8.95, 0.0], [1.79, 12.72, 0.0], [-0.0, 11.37, 1.13], [1.79, 7.45, 1.27], [1.79, 9.88, 1.74], [1.79, 9.88, 23.51], [1.79, 7.45, 23.97], [-0.0, 11.37, 24.11], [1.79, 2.5, 0.0], [3.58, 6.27, 0.0], [1.79, 4.93, 1.13], [3.58, 1.01, 1.27], [3.58, 3.43, 1.74], [3.58, 3.43, 23.51], [3.58, 1.01, 23.97], [1.79, 4.93, 24.11], [3.58, 8.95, 0.0], [5.36, 12.72, 0.0], [3.58, 11.37, 1.13], [5.36, 7.45, 1.27], [5.36, 9.88, 1.74], [5.36, 9.88, 23.51], [5.36, 7.45, 23.97], [3.58, 11.37, 24.11], [1.79, 12.38, 2.46], [-0.0, 8.43, 2.73], [-0.01, 10.85, 3.45], [1.78, 6.92, 3.83], [1.78, 9.37, 4.31], [1.79, 11.84, 4.9], [-0.01, 7.88, 5.29], [-0.01, 10.34, 5.88], [-1.78, 6.35, 6.32], [1.76, 8.85, 6.8], [1.78, 11.29, 7.39], [-0.02, 7.33, 7.77], [-0.02, 9.82, 8.39], [0.0, 12.3, 8.8], [1.73, 8.38, 9.24], [1.71, 10.82, 9.95], [-0.04, 6.74, 10.16], [-0.06, 9.26, 11.31], [0.02, 11.96, 11.36], [0.0, 6.59, 12.56], [1.72, 10.69, 12.73], [1.73, 8.23, 13.5], [0.01, 12.13, 13.92], [-0.02, 9.66, 14.33], [-0.02, 7.12, 14.95], [1.78, 11.07, 15.33], [1.76, 8.61, 15.92], [0.02, 12.56, 16.4], [-0.01, 10.07, 16.86], [-0.01, 7.57, 17.42], [1.79, 11.52, 17.86], [1.78, 9.04, 18.4], [-1.78, 6.54, 18.9], [-0.0, 10.5, 19.35], [-0.0, 8.02, 19.93], [1.79, 11.97, 20.34], [1.79, 9.47, 20.92], [1.78, 7.01, 21.41], [-0.0, 10.92, 21.79], [0.0, 8.48, 22.5], [1.79, 12.42, 22.78], [3.57, 5.94, 2.46], [1.79, 1.99, 2.73], [1.79, 4.4, 3.46], [3.58, 0.47, 3.82], [3.58, 2.92, 4.32], [3.57, 5.4, 4.91], [1.81, 1.44, 5.28], [1.8, 3.88, 5.91], [0.01, -0.06, 6.33], [3.58, 2.4, 6.84], [3.58, 4.86, 7.39], [1.84, 0.91, 7.75], [1.84, 3.35, 8.48], [1.8, 5.78, 8.82], [3.68, 4.32, 9.99], [1.82, 0.46, 10.17], [2.24, 2.75, 11.36], [1.82, 5.25, 11.36], [3.64, 1.89, 9.39], [1.81, 0.37, 12.56], [3.69, 4.23, 12.72], [3.67, 1.74, 13.29], [1.81, 5.6, 13.91], [1.87, 3.16, 14.23], [1.85, 0.69, 14.97], [3.58, 4.64, 15.35], [3.6, 2.16, 15.87], [1.77, 6.09, 16.4], [1.81, 3.61, 16.83], [1.82, 1.13, 17.43], [3.58, 5.09, 17.86], [3.58, 2.6, 18.39], [0.01, 0.11, 18.9], [1.8, 4.05, 19.34], [1.8, 1.58, 19.94], [3.58, 5.53, 20.34], [3.58, 3.02, 20.92], [3.58, 0.56, 21.41], [1.79, 4.47, 21.78], [1.79, 2.03, 22.5], [3.58, 5.98, 22.78], [5.36, 12.38, 2.46], [3.57, 8.43, 2.72], [3.57, 10.84, 3.45], [5.37, 6.92, 3.83], [5.37, 9.37, 4.3], [5.36, 11.82, 4.91], [3.57, 7.89, 5.27], [3.57, 10.33, 5.9], [1.76, 6.36, 6.33], [5.38, 8.86, 6.75], [5.37, 11.26, 7.44], [3.54, 7.36, 7.72], [3.54, 9.8, 8.42], [3.56, 12.25, 8.82], [5.36, 8.32, 9.08], [5.33, 10.61, 10.06], [3.6, 6.89, 10.14], [3.33, 9.36, 11.24], [3.52, 11.86, 11.35], [5.42, 8.14, 11.38], [3.59, 6.8, 12.58], [5.33, 10.47, 12.65], [5.37, 8.16, 13.68], [3.57, 12.07, 13.88], [3.55, 9.62, 14.31], [3.54, 7.14, 15.01], [5.38, 11.02, 15.28], [5.38, 8.61, 16.0], [3.59, 12.52, 16.4], [3.57, 10.05, 16.85], [3.57, 7.58, 17.45], [5.37, 11.5, 17.84], [5.38, 9.04, 18.43], [1.78, 6.55, 18.9], [3.58, 10.48, 19.34], [3.57, 8.02, 19.94], [5.37, 11.96, 20.33], [5.37, 9.47, 20.93], [5.37, 7.01, 21.41], [3.58, 10.92, 21.78], [3.58, 8.48, 22.5], [5.36, 12.42, 22.78], [1.72, 7.62, 11.36]], "top_of_the_easiest_route_A": [[0.0, 8.95, 0.0], [1.79, 12.72, 0.0], [0.0, 11.37, 1.13], [1.79, 7.45, 1.27], [1.79, 9.88, 1.74], [1.79, 9.88, 23.51], [1.79, 7.45, 23.97], [0.0, 11.37, 24.11], [1.79, 2.5, 0.0], [3.58, 6.27, 0.0], [1.79, 4.93, 1.13], [3.58, 1.01, 1.27], [3.58, 3.43, 1.74], [3.58, 3.43, 23.51], [3.58, 1.01, 23.97], [1.79, 4.93, 24.11], [3.58, 8.95, 0.0], [5.36, 12.72, 0.0], [3.58, 11.37, 1.13], [5.36, 7.45, 1.27], [5.36, 9.88, 1.74], [5.36, 9.88, 23.51], [5.36, 7.45, 23.97], [3.58, 11.37, 24.11], [1.79, 12.37, 2.46], [0.0, 8.41, 2.73], [0.0, 10.82, 3.44], [1.78, 6.88, 3.82], [1.78, 9.32, 4.32], [1.78, 11.8, 4.9], [0.0, 7.82, 5.29], [0.01, 10.28, 5.86], [-1.78, 6.28, 6.32], [1.75, 8.76, 6.86], [1.78, 11.24, 7.39], [-0.0, 7.23, 7.78], [0.0, 9.76, 8.33], [-0.02, 12.24, 8.79], [1.52, 8.21, 9.53], [1.57, 10.73, 10.0], [-0.0, 9.49, 11.58], [-0.05, 12.05, 11.39], [0.86, 7.22, 11.94], [1.75, 10.84, 12.79], [1.87, 8.47, 13.56], [-0.02, 12.25, 13.91], [0.01, 9.81, 14.34], [0.05, 7.29, 14.84], [1.83, 11.22, 15.32], [1.79, 8.76, 15.96], [0.01, 12.67, 16.39], [0.01, 10.2, 16.86], [0.01, 7.68, 17.4], [1.82, 11.62, 17.83], [1.79, 9.13, 18.42], [-1.76, 6.63, 18.87], [0.01, 10.58, 19.34], [0.0, 8.09, 19.93], [1.8, 12.03, 20.33], [1.79, 9.52, 20.92], [1.79, 7.05, 21.4], [0.0, 10.96, 21.78], [0.0, 8.5, 22.5], [1.79, 12.44, 22.78], [3.57, 5.92, 2.46], [1.79, 1.97, 2.72], [1.78, 4.37, 3.45], [3.58, 0.44, 3.83], [3.58, 2.88, 4.3], [3.57, 5.34, 4.89], [1.79, 1.39, 5.26], [1.78, 3.82, 5.89], [-0.01, -0.13, 6.32], [3.6, 2.33, 6.78], [3.58, 4.78, 7.36], [1.82, 0.83, 7.71], [1.84, 3.27, 8.41], [1.84, 5.71, 8.77], [3.61, 1.86, 9.22], [3.73, 4.25, 9.96], [1.75, 0.43, 10.16], [2.17, 2.76, 11.34], [1.9, 5.21, 11.27], [3.89, 0.97, 11.38], [1.79, 0.45, 12.55], [3.59, 4.34, 12.79], [3.62, 1.93, 13.47], [1.73, 5.76, 13.82], [1.8, 3.3, 14.33], [1.86, 0.81, 14.96], [3.56, 4.76, 15.34], [3.62, 2.28, 15.91], [1.78, 6.22, 16.38], [1.81, 3.72, 16.86], [1.83, 1.23, 17.42], [3.58, 5.18, 17.85], [3.6, 2.68, 18.4], [0.02, 0.19, 18.89], [1.8, 4.12, 19.35], [1.81, 1.64, 19.93], [3.58, 5.59, 20.33], [3.58, 3.07, 20.92], [3.58, 0.6, 21.4], [1.8, 4.51, 21.78], [1.79, 2.06, 22.5], [3.58, 6.0, 22.78], [5.36, 12.36, 2.47], [3.57, 8.41, 2.72], [3.56, 10.81, 3.45], [5.36, 6.89, 3.82], [5.35, 9.33, 4.29], [5.34, 11.76, 4.91], [3.54, 7.83, 5.27], [3.53, 10.25, 5.92], [1.76, 6.28, 6.3], [5.34, 8.78, 6.73], [5.31, 11.13, 7.43], [3.5, 7.28, 7.72], [3.4, 9.66, 8.59], [3.51, 12.16, 8.85], [5.35, 8.24, 9.03], [5.41, 10.44, 10.06], [3.54, 6.89, 10.15], [2.97, 9.11, 11.37], [3.53, 11.51, 11.3], [5.28, 8.22, 11.35], [3.48, 6.89, 12.54], [5.44, 10.54, 12.67], [5.35, 8.24, 13.65], [3.72, 12.27, 13.73], [3.65, 9.84, 14.33], [3.54, 7.27, 14.99], [5.4, 11.2, 15.32], [5.38, 8.72, 15.98], [3.64, 12.66, 16.33], [3.6, 10.17, 16.86], [3.57, 7.68, 17.44], [5.38, 11.61, 17.85], [5.38, 9.12, 18.43], [1.79, 6.63, 18.89], [3.59, 10.56, 19.35], [3.58, 8.09, 19.94], [5.37, 12.02, 20.34], [5.38, 9.51, 20.93], [5.37, 7.05, 21.4], [3.58, 10.95, 21.78], [3.58, 8.5, 22.5], [5.37, 12.44, 22.79], [0.02, 6.33, 10.02]]}, "notes_on_the_results": {"doubts": ["For P in place of Cu, with one Cu vacancy, at the boundary: at its highest point along [001] the two sides have sheared by 0.5 Å, which one defect couldn't do to a wide boundary, so that barrier may depend on the cell's width.", "For P in place of Cu, with one Cu vacancy, at the boundary: its highest hop along [2-30] moves 3 atoms at once, by 7.0 Å in all, in a cell only 8.4 Å wide, so its barrier may depend on that width.", "For P as an interstitial, or on a site beside an interstitial Cu atom, at the boundary: in this narrow cell it can travel through its periodic image, by a closed row of displaced atoms or by leaving a part of itself behind, which is no lone defect's route. Such forms, and the hops whose proposed paths do so, were set aside. "]}, "run_times": ["search for forms and paths on the learned potential PET-MAD, 25 runs (107 to 151 atoms): 2 to 2,527 s each on 8 vCPUs (AMD EPYC, Intel Xeon).", "search for forms and paths on the learned potential PET-MAD, 3 runs (149 to 151 atoms): 1,911 to 6,080 s each on 16 vCPUs (AMD EPYC, Intel Xeon).", "force constants on the learned potential PET-MAD, from which DFT's optimiser starts, 27 runs (149 to 151 atoms): 48 to 294 s each on 8 vCPUs (AMD EPYC, Intel Xeon).", "r²SCAN relaxations of forms, paths and saddles in the DFT code, 31 runs (149 to 151 atoms): 12 to 75 s each on one H100.", "r²SCAN single point, with a search for lower electronic states, in the DFT code, 23 runs (149 to 151 atoms): 46 to 65 s each on one H100.", "PBEsol stresses of the perfect crystal, for its lattice, in the DFT code (1 atoms): 4 s on 16 vCPUs (AMD EPYC).", "PBEsol single point, with a search for lower electronic states, in the DFT code, 9 runs (149 to 151 atoms): 23 to 33 s each on one H100.", "RPBE stresses of the perfect crystal, for its lattice, in the DFT code (1 atoms): 5 s on 16 vCPUs (AMD EPYC).", "RPBE single point, with a search for lower electronic states, in the DFT code, 9 runs (149 to 151 atoms): 24 to 36 s each on one H100.", "r²SCAN single point, with a search for lower electronic states, in the DFT code, 4 runs (107 to 150 atoms): 30 to 49 s each on one H200.", "PBEsol single point, with a search for lower electronic states, in the DFT code (150 atoms): 27 s on one H200.", "RPBE single point, with a search for lower electronic states, in the DFT code (150 atoms): 25 s on one H200.", "r²SCAN relaxations of forms, paths and saddles in the DFT code, 8 runs (107 to 109 atoms): 58 to 1,344 s each on 8 vCPUs (AMD EPYC).", "r²SCAN single point, with a search for lower electronic states, in the DFT code, 4 runs (108 to 109 atoms): 359 to 371 s each on 16 vCPUs (AMD EPYC).", "PBEsol single point, with a search for lower electronic states, in the DFT code, 7 runs (107 to 109 atoms): 307 to 333 s each on 8 vCPUs (AMD EPYC).", "RPBE single point, with a search for lower electronic states, in the DFT code, 7 runs (107 to 109 atoms): 325 to 412 s each on 8 vCPUs (AMD EPYC)."]}